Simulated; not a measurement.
{"formula": "Ba4AgGe3", "space_group": "Pmm2", "property": "magnetic ground state among collinear orders", "method": {"name": "r²SCAN", "program": "dft", "known_error": "On metals with no moment on V to Ni or in an f shell in our tests, it told rightly whether a magnet has a net moment or is an antiferromagnet in 4 of 7, gave moments to 7 of 18 that have no magnetic order, and made weak magnets' moments several times too large. Its competing phases and elements may have used any of our builds. Put on one zero, their energies agreed within 0.13 meV per atom in nine of ten, but about one magnetic run in fifty ended in another state."}, "notes": ["The moments are spins alone, and a site's is that within a sphere whose radius is about 0.4 of its atom's shortest bond.", "A label such as Ba4 counts that element's sites, in the structure's order."], "caution": "Some of these results are doubtful; see the notes after them.", "structure": {"cell": {"a": 4.553, "b": 4.99, "c": 12.104}, "sites": [["Ba", "1a", 0, 0, 0], ["Ba", "1b", 0, 0.5, 0.487], ["Ba", "1c", 0.5, 0, 0.2685], ["Ba", "1d", 0.5, 0.5, 0.7663], ["Ag", "1a", 0, 0, 0.6807], ["Ge", "1b", 0, 0.5, 0.1947], ["Ge", "1c", 0.5, 0, 0.5678], ["Ge", "1d", 0.5, 0.5, 0.0687]], "relaxed_in": "r²SCAN", "starting_structure": "a calculated one from the Alexandria database"}, "values": {"magnetic_order": "ferromagnetic", "kind_of_order_is_decided_in_this_method": false, "net_moment_μB_per_formula_unit": 0.78, "magnetisation_T": 0.033, "site_moments_μB": {"Ba4": 0.07, "Ge2": 0.07}, "spin_polarisation_at_fermi_level_percent": -12, "list_of_orders": [{"order": "parallel spins", "energy_meV_per_magnetic_atom": 0}, {"order": "no moments", "energy_meV_per_magnetic_atom": 11.0}]}, "ground_state": {"method": "r²SCAN", "program": "dft", "energy_above_hull_meV_per_atom": 66}, "notes_on_the_results": {"notes": ["By their coarse meshes of k-points, the list's energies can be several meV off.", "The polarisation is averaged over about 0.1 eV, and is negative since it favours the minority spin.", "The magnetic order is undecided, since no order with opposed spins was tried. The values are for parallel spins. DFT often gives a metal weak moments that the real one lacks, so this one's may not be real.", "This is the lowest state found from two collinear starts. The list's distances and energies, per magnetic atom, are from rougher runs with fewer k-points, on the structure relaxed from parallel spins. With the two compared states relaxed and with the full k-points, the best other state lies 6.7 meV per magnetic atom higher. Most of the moment lies outside the spheres of the atoms that count as magnetic, so these energies aren't couplings between those atoms' spins. The atoms that count as magnetic here are 1/4 of the Ba and 1/3 of the Ge."]}}